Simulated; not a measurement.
{"molecule": "Fe(NO)2", "what": "How dinitrosyliron ionises, takes up an electron and breaks into ions, in the gas", "formula": "FeN2O2", "ligands": {"NO": "nitrosyl"}, "about": "Each species is calculated as one molecule in vacuum, in its lowest form found. Molecules are chosen to fill series, and some have never been made.", "series": ["The ions of FeL2 (L neutral), in the gas", "The ions of Fe(CO)ₙ(NO)2, in the gas", "Ions by the loss of L from FeL2 (L neutral), in the gas", "Ions by the loss of NO from Fe(CO)ₙ(NO)2, in the gas"], "method": {"program": "PySCF 2.15.1, with density fitting. Our own code converges most of its orbitals, by direct minimisation, moves the atoms, and does some of its sums in a faster order.", "structures": "Relaxed in ωB97X-D3(BJ) and def2-TZVP (def2-SVP on C and H past 12 atoms), with core potentials beyond Kr, and with diffuse s and p functions for an anion. Differences of its forces gave the harmonic vibrations. Hirshfeld's charges and spins rest on spherical, spin-restricted Hartree–Fock atoms in their ground configurations, with fractional fillings.", "search": "A neutral's shapes, conformers and spins were searched with the learned potential OrbMol-v2, and then with DFT. Each ion was relaxed in its likely spins, first in def2-SVP, from the neutral's structure, from forms that the potential proposed and, with up to 8 atoms, from stretched and bent ones. It's the lowest form that any start reached, even if its bonds changed. Other isomers weren't searched for, and may lie lower.", "energies": "Differences of single points on those structures, with all electrons and scalar relativity (X2C), in x2c-TZVPPall with diffuse s, p and d functions (on H, x2c-TZVPall with a diffuse s). Each electronic state is the lowest found in ωB97X-D3(BJ), and the other methods start from it. Open shells are unrestricted, and so is a singlet where that was found to lower it. The main method is ωB97M-V, whose VV10 term is added after convergence, and B2GP-PLYP is a double hybrid. Each species has the spin that is lowest in ωB97M-V, unless all three other functionals put another lower. PBE0, and r²SCAN more so, tend to spread a hole or an extra electron too widely, which makes such ions too stable. An anion counts only if it holds its electron, in ωB97M-V and at its own structure, since the energy of one that doesn't depends on the basis.", "CCSD(T)": "On BHandHLYP's determinant of the same state, in x2c-QZVPPall with diffuse s to f functions (on H, x2c-TZVPPall with diffuse s and p). The empty orbitals are cut to the natural ones with fillings over about 10⁻⁴, and MP2 adds the rest. The valence is correlated, with the outer core of groups 1 to 12 and the filled d shell of groups 13 and 14. It isn't extrapolated to a complete basis.", "shared_terms": "Every method's value includes the same spin–orbit shift, from two-component X2C with Boettger's screening, in a split-valence basis, with 30% exact and 70% non-collinear Slater exchange, whose spin part is scaled where a transition metal's spin would otherwise change. In tests that scaling itself lowered a state by up to 0.14 eV (2% of an ionisation energy), and which states had it isn't recorded. The shift can also miss much of a degenerate level's lowering, which matters most in small radicals of heavy metals. Adiabatic values and thresholds are for 0 K, with the same unscaled zero-point energies. Vertical ones have none. An affinity is positive where the anion lies below the neutral.", "neutrals_whose_search_was_refined_in_PBE0-D3(BJ)_in_dft": ["NO"]}, "checks_against_measurements": ["On 24 measured vertical ionisation energies of transition metals' compounds (d⁰ and d¹⁰ halides and oxides, metallocenes and two carbonyls), ωB97M-V is off by a mean of 0.22 eV (2.3%), which passes the limit of 5% that was set beforehand, as do its trends. It had no case like this one, so this counts as unchecked.", "On 23 measured adiabatic ionisation energies of transition metals' compounds (small oxides, carbonyls, Cp compounds and three monofluorides), ωB97M-V is off by a mean of 0.22 eV (2.9%), which passes the limit of 5% that was set beforehand, as do its trends. It had no case like this one, so this counts as unchecked.", "On 36 measured adiabatic electron affinities of transition metals' compounds (mostly oxides and carbonyls, with only two halides), ωB97M-V is off by a mean of 0.20 eV (9.8%), which passes the limit of 12% that was set beforehand, as do its trends. It had no case like this one, so this counts as unchecked.", "On 14 measured vertical detachment energies (two thirds of them of metal halides' closed-shell anions), ωB97M-V is off by a mean of 0.13 eV (2.7%), but that is too few to judge. It gave no value for 1 more. Its mean signed error is -2.0%, and its largest is 0.22 eV. Its differences between related molecules are 17% off, and 5 of the 5 that are clearly not zero have the right sign. The other methods' mean errors are PBE0-D3(BJ) 11.1% on 14, r²SCAN-D4 15.0% on 14, B2GP-PLYP-D3(BJ) 5.4% on 14, CCSD(T) 1.2% on 14.", "On 16 measured thresholds of dissociative ionisation (of halomethanes, three hydrides and three carbonyls), ωB97M-V is off by a mean of 0.25 eV (2.1%), which passes the limit of 3% that was set beforehand, as do its trends. It had no case like this one, so this counts as unchecked.", "Vertical affinities and the other thresholds have no check of their own."], "check_of_the_search": "120 of these molecules, of up to 25 atoms, were drawn at random and calculated again from other starts, with twice the search. Of 63 main-group ones, 59 kept their ionisation energies and adiabatic affinity within 0.05 eV (about 0.5% of an ionisation energy), and in 1 a value changed by over 0.2 eV or only one search found the ion. Of 57 with a transition metal, 54 kept their ionisation energies and adiabatic affinity within 0.05 eV (about 0.5% of an ionisation energy), and in none a value changed by over 0.2 eV or only one search found the ion.", "check_in_a_second_code": "Psi4 1.11 repeated ωB97M-V's single points for 56 small molecules drawn at random, from its own first guess and with no search for the electronic state. Of 99 adiabatic ionisation energies and affinities, 88 agree within 0.02 eV (about 0.2% of an ionisation energy, or 1% of an affinity), and 9 differ by over 0.1 eV. In 8 of those Psi4's total energies are the higher, as they would be if it stopped in a higher state. The median difference is 0.3 meV. ", "doubts": ["Some of these results are doubtful; see the notes after them."], "ionisation": {"vertical_ionisation_energy": {"eV": {"ωB97M-V": 8.49, "PBE0-D3(BJ)": 8.49, "r²SCAN-D4": 8.28, "B2GP-PLYP-D3(BJ)": 8.07, "CCSD(T)": 8.14}, "agreement": "They agree on its sign, and span 0.42 eV (5% of ωB97M-V's).", "of_which_eV": {"spin–orbit": 0.0}}, "adiabatic_ionisation_energy": {"eV": {"ωB97M-V": 8.04, "PBE0-D3(BJ)": 7.9, "r²SCAN-D4": 7.47, "B2GP-PLYP-D3(BJ)": 7.97, "CCSD(T)": 7.5}, "agreement": "They agree on its sign, and span 0.57 eV (7% of ωB97M-V's).", "of_which_eV": {"zero-point": 0.01, "spin–orbit": 0.0}}, "the_ion's_relaxation_from_the_neutral's_structure_in_ωB97M-V_eV": -0.47, "the_orbital_that_is_emptied_in_ωB97M-V": {"note": "One of the two states is a broken-symmetry singlet, which can make this orbital too local.", "without_that_electron_it_is_a": "doublet"}}, "attachment": {"vertical_electron_affinity": {"eV": {"ωB97M-V": 1.69, "PBE0-D3(BJ)": 1.55, "r²SCAN-D4": 1.66, "B2GP-PLYP-D3(BJ)": 1.74, "CCSD(T)": 1.83}, "agreement": "They agree on its sign, and span 0.28 eV (17% of ωB97M-V's).", "of_which_eV": {"spin–orbit": 0.0}}, "adiabatic_electron_affinity": {"eV": {"ωB97M-V": 1.75, "PBE0-D3(BJ)": 1.59, "r²SCAN-D4": 1.72, "B2GP-PLYP-D3(BJ)": 1.84}, "agreement": "They agree on its sign, and span 0.25 eV (14% of ωB97M-V's).", "no_value": {"CCSD(T)": "Its electronic state wasn't found again."}, "of_which_eV": {"zero-point": 0.01, "spin–orbit": 0.0}}, "anion's_vertical_detachment_energy": {"eV": {"ωB97M-V": 1.8, "PBE0-D3(BJ)": 1.66, "r²SCAN-D4": 1.77, "B2GP-PLYP-D3(BJ)": 1.86}, "agreement": "They agree on its sign, and span 0.20 eV (11% of ωB97M-V's).", "no_value": {"CCSD(T)": "Its electronic state wasn't found again."}, "of_which_eV": {"spin–orbit": 0.0}}, "the_ion's_relaxation_from_the_neutral's_structure_in_ωB97M-V_eV": -0.05, "the_extra_electron's_orbital_in_the_relaxed_anion_in_ωB97M-V": {"percent_on": {"Fe 3d": 54, "Fe 4s": 44}, "rms_radius_Å": 1.5, "without_that_electron_it_is_a": "singlet"}}, "breaking": {"a_threshold_is": "The least energy that an electron has to bring, for two parts at rest in their lowest forms. An ion can appear later than that, since no barrier or rate of breaking is calculated, and attachment happens only at the molecule's resonances, which aren't calculated either. A negative threshold means that the step gives out energy. To break a bond into neutrals or an ion pair, an electron usually has to excite the molecule first, which can take several eV more than the energy given. Only the breaks that are listed were calculated, and another, such as one within a ligand or the loss of H2 or HX, may need less.", "breaks": [{"parts": [{"species": "Fe(NO)", "name": "nitrosyliron", "spins": {"Fe(NO)": "quartet", "Fe(NO)⁺": "triplet", "Fe(NO)⁻": "triplet"}, "in_ωB97M-V_eV": {"adiabatic ionisation energy": 7.07, "adiabatic electron affinity": 1.44}}, {"species": "NO", "name": "nitric oxide", "spins": {"NO": "doublet", "NO⁺": "singlet", "NO⁻": "triplet"}, "in_ωB97M-V_eV": {"adiabatic ionisation energy": 9.35, "adiabatic electron affinity": 0.11}}], "thresholds": [{"bond dissociation energy at 0 K": "Fe(NO)2 → Fe(NO) + NO", "eV": {"ωB97M-V": 2.38, "PBE0-D3(BJ)": 2.45, "r²SCAN-D4": 2.82, "B2GP-PLYP-D3(BJ)": 2.15, "CCSD(T)": 2.24}, "agreement": "They agree on its sign, and span 0.67 eV (28% of ωB97M-V's).", "of_which_eV": {"zero-point": -0.07, "spin–orbit": 0.0}}, {"dissociative ionisation": "e⁻ + Fe(NO)2 → Fe(NO)⁺ + NO + 2 e⁻", "eV": {"ωB97M-V": 9.45, "PBE0-D3(BJ)": 9.69, "r²SCAN-D4": 9.99, "B2GP-PLYP-D3(BJ)": 9.42, "CCSD(T)": 9.28}, "agreement": "They agree on its sign, and span 0.71 eV (8% of ωB97M-V's).", "of_which_eV": {"zero-point": -0.05, "spin–orbit": 0.0}, "dissociation_energy_of_Fe(NO)2⁺_into_these_in_ωB97M-V_eV": 1.42}, {"dissociative ionisation": "e⁻ + Fe(NO)2 → Fe(NO) + NO⁺ + 2 e⁻", "eV": {"ωB97M-V": 11.73, "PBE0-D3(BJ)": 12.02, "r²SCAN-D4": 12.41, "B2GP-PLYP-D3(BJ)": 11.49, "CCSD(T)": 11.45}, "agreement": "They agree on its sign, and span 0.96 eV (8% of ωB97M-V's).", "of_which_eV": {"zero-point": -0.04, "spin–orbit": 0.0}, "dissociation_energy_of_Fe(NO)2⁺_into_these_in_ωB97M-V_eV": 3.69}, {"dissociative attachment": "e⁻ + Fe(NO)2 → Fe(NO)⁻ + NO", "eV": {"ωB97M-V": 0.94, "PBE0-D3(BJ)": 1.22, "r²SCAN-D4": 1.53, "B2GP-PLYP-D3(BJ)": 0.83, "CCSD(T)": 0.79}, "agreement": "They agree on its sign, and span 0.74 eV (79% of ωB97M-V's).", "of_which_eV": {"zero-point": -0.09, "spin–orbit": -0.01}, "dissociation_energy_of_Fe(NO)2⁻_into_these_in_ωB97M-V_eV": 2.69}, {"dissociative attachment": "e⁻ + Fe(NO)2 → Fe(NO) + NO⁻", "eV": {"ωB97M-V": 2.27, "PBE0-D3(BJ)": 2.25, "r²SCAN-D4": 2.52, "B2GP-PLYP-D3(BJ)": 2.09, "CCSD(T)": 2.23}, "agreement": "They agree on its sign, and span 0.43 eV (19% of ωB97M-V's).", "of_which_eV": {"zero-point": -0.11, "spin–orbit": 0.0}, "dissociation_energy_of_Fe(NO)2⁻_into_these_in_ωB97M-V_eV": 4.02}, {"ion pair": "e⁻ + Fe(NO)2 → Fe(NO)⁺ + NO⁻ + e⁻", "eV": {"ωB97M-V": 9.35, "PBE0-D3(BJ)": 9.49, "r²SCAN-D4": 9.69, "B2GP-PLYP-D3(BJ)": 9.36, "CCSD(T)": 9.27}, "agreement": "They agree on its sign, and span 0.42 eV (4% of ωB97M-V's).", "of_which_eV": {"zero-point": -0.09, "spin–orbit": 0.0}}]}], "notes": ["In ωB97M-V the lowest dissociative ionisation here is e⁻ + Fe(NO)2 → Fe(NO)⁺ + NO + 2 e⁻, at 9.45 eV. It's the lowest in the other methods too.", "In ωB97M-V the lowest dissociative attachment here is e⁻ + Fe(NO)2 → Fe(NO)⁻ + NO, at 0.94 eV. It's the lowest in the other methods too."]}, "structures": [{"species": "Fe(NO)2", "spin": "singlet", "⟨S²⟩_in_ωB97M-V": 3.01, "starts_relaxed": {"by the learned potential": 16, "by DFT": 5}, "in_ωB97X-D3(BJ)": {"parts": [{"part": "Fe", "count": 1, "Hirshfeld_charge_e": 0.43, "Hirshfeld_spin": -2.84}, {"part": "NO", "count": 2, "distances_Å": {"Fe–N": 1.762}, "Hirshfeld_charge_e": -0.22, "Hirshfeld_spin": 1.42}], "angles_degrees": {"N–Fe–N": [180]}, "zero_point_energy_eV": 0.362, "harmonic_wavenumbers_cm⁻¹": "58 59 217 221 265 267 440 572 1858 1885", "atoms_Å": "Fe 0.000 0.000 0.000; N -0.274 -1.417 1.011; O -0.460 -2.368 1.689; N 0.273 1.417 -1.010; O 0.459 2.368 -1.688"}}, {"species": "Fe(NO)2⁺", "spin": "doublet", "⟨S²⟩_in_ωB97M-V": 2.52, "spins_relaxed": ["doublet", "quartet"], "electronic_energies_of_other_low_spins_over_this_one_eV": {"quartet": {"ωB97M-V": 0.4, "PBE0-D3(BJ)": 0.67, "r²SCAN-D4": 1.23, "B2GP-PLYP-D3(BJ)": 0.42, "note": "This is a mixture of spins (⟨S²⟩ is 4.71 in ωB97M-V), so the pure quartet's gap may differ much."}}, "starts_relaxed": {"by the learned potential": 24, "by DFT": 9}, "in_ωB97X-D3(BJ)": {"parts": [{"part": "Fe", "count": 1, "Hirshfeld_charge_e": 0.66, "Hirshfeld_spin": 2.88}, {"part": "NO", "count": 2, "distances_Å": {"Fe–N": 1.753}, "Hirshfeld_charge_e": 0.17, "Hirshfeld_spin": -0.94}], "angles_degrees": {"N–Fe–N": [125]}, "zero_point_energy_eV": 0.371, "harmonic_wavenumbers_cm⁻¹": "63 238 271 328 375 420 449 1841 2002", "atoms_Å": "Fe 0.000 0.000 0.000; N 0.542 -1.385 0.928; O 1.083 -2.180 1.532; N 1.016 1.330 -0.522; O 1.837 2.075 -0.767"}}, {"species": "Fe(NO)2⁻", "spin": "doublet", "⟨S²⟩_in_ωB97M-V": 2.95, "starts_relaxed": {"by the learned potential": 12, "by DFT": 4}, "in_ωB97X-D3(BJ)": {"parts": [{"part": "Fe", "count": 1, "Hirshfeld_charge_e": -0.12, "Hirshfeld_spin": -2.08}, {"part": "NO", "count": 2, "distances_Å": {"Fe–N": 1.758}, "Hirshfeld_charge_e": -0.44, "Hirshfeld_spin": 1.54}], "angles_degrees": {"N–Fe–N": [180]}, "zero_point_energy_eV": 0.353, "harmonic_wavenumbers_cm⁻¹": "67 69 255 258 348 350 390 491 1722 1749", "atoms_Å": "Fe 0.000 0.000 0.000; N -0.270 -1.416 1.006; O -0.459 -2.390 1.696; N 0.270 1.416 -1.006; O 0.459 2.390 -1.696"}}], "notes_on_the_results": {"doubts": ["ωB97M-V is 0.53 eV from CCSD(T) for the adiabatic ionisation energy, so the main value is unsure.", "In ωB97M-V, Fe(NO)2 is a mixture of spins (⟨S²⟩ is 3.01, against 0.00 for a pure singlet), and no energy is corrected for that.", "In ωB97M-V, Fe(NO)2⁺ is a mixture of spins (⟨S²⟩ is 2.52, against 0.75 for a pure doublet), and no energy is corrected for that.", "In ωB97M-V, Fe(NO)2⁻ is a mixture of spins (⟨S²⟩ is 2.95, against 0.75 for a pure doublet), and no energy is corrected for that.", "The methods disagree on the spin of Fe(NO): the doublet is lower in ωB97M-V, by up to 0.10 eV. The relaxed Fe(NO) is taken as the quartet in every method.", "In ωB97M-V, Fe(NO) is a mixture of spins (⟨S²⟩ is 5.19, against 3.75 for a pure quartet), and no energy is corrected for that.", "In ωB97M-V, Fe(NO)⁺ is a mixture of spins (⟨S²⟩ is 2.98, against 2.00 for a pure triplet), and no energy is corrected for that.", "In ωB97M-V, Fe(NO)⁻ is a mixture of spins (⟨S²⟩ is 3.65, against 2.00 for a pure triplet), and no energy is corrected for that.", "In ωB97M-V, Fe(NO)2⁺ at the neutral's structure is a mixture of spins (⟨S²⟩ is 2.47, against 0.75 for a pure doublet), and no energy is corrected for that.", "In r²SCAN-D4, Fe(NO)2⁺ at the neutral's structure slid away from the electronic state that it started in.", "In ωB97M-V, Fe(NO)2⁻ at the neutral's structure is a mixture of spins (⟨S²⟩ is 2.95, against 0.75 for a pure doublet), and no energy is corrected for that.", "In ωB97M-V, Fe(NO)2 at the anion's structure is a mixture of spins (⟨S²⟩ is 3.04, against 0.00 for a pure singlet), and no energy is corrected for that."]}, "run_times": ["search over shapes, conformers and spins, with the learned potential OrbMol-v2, 2 runs (3 to 5 atoms): 14 to 16 s each on 4 vCPUs (AMD EPYC).", "ωB97X-D3(BJ) relaxations of a neutral species, with its vibrations, and its single points in four functionals and with spin–orbit coupling, and its ions at that structure, its Hartree–Fock orbitals and its dipole in small fields, in PySCF, 3 runs (2 to 5 atoms): 32 to 522 s each on 4 vCPUs (AMD EPYC).", "CCSD(T) in a quadruple-zeta basis, in PySCF, 6 runs (5 atoms): 81 to 1,064 s each on 16 vCPUs (AMD EPYC, Intel Xeon).", "search over the ions' shapes, conformers and spins, with the learned potential OrbMol-v2, 2 runs (3 to 5 atoms): 17 to 19 s each on 4 vCPUs (AMD EPYC).", "ωB97X-D3(BJ) relaxations of a cation, with its vibrations, and its single points in four functionals and with spin–orbit coupling, in PySCF, 3 runs (2 to 5 atoms): 20 to 897 s each on 4 vCPUs (AMD EPYC).", "ωB97X-D3(BJ) relaxations of an anion, with its vibrations, and its single points in four functionals and with spin–orbit coupling, in PySCF, 3 runs (2 to 5 atoms): 55 to 545 s each on 4 vCPUs (AMD EPYC, Intel Xeon).", "CCSD(T) in a quadruple-zeta basis, in PySCF, 6 runs (3 atoms): 129 to 196 s each on 8 vCPUs (AMD EPYC).", "CCSD(T) in a quadruple-zeta basis, in PySCF, 3 runs (2 atoms): 9 to 22 s each on 4 vCPUs (AMD EPYC).", "a repeat of two charges' ωB97M-V single points, for the orbital between them, in PySCF, 3 runs (5 atoms): 152 to 410 s each on 4 vCPUs (AMD EPYC, Intel Xeon)."]}